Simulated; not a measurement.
{"formula": "ErAgSi", "space_group": "P-62m", "property": "orbital make-up of the electronic states", "method": {"name": "r²SCAN, with Löwdin's projections of the states", "program": "our DFT code", "known_error": "In our tests on 61 crystals, our DFT code and VASP agreed within 0.05 eV on a centre and 1 point on a share nine times in ten, but another choice of orbitals often changes a share by 10 to 60% of itself, and typically moves a centre by 0.1 eV, or by 0.3 for an early metal's d and 0.7 for a metal's p."}, "notes": ["Our DFT code projects the states on free atoms' orbitals, made orthogonal by Löwdin's method, and our own script averages over energy, so counts and shares are approximate.", "A shell's centre is the mean energy of the middle 80% of its filled states, over all its element's atoms, and its marks are the means around their 10% and 90% points. Its count includes its share of the bonds, so a formally empty shell has one too.", "Energies are from the Fermi level, and states are counted down to −12 eV, or −17 for Er 5d and Si 3p. A shell may have gaps between its marks, so its centre is a mean and needn't be a level. Weight in a distant band can pull a mark far out, and the centre too.", "Densities of states are of both spins, and are converged to about 5%, except beside narrow peaks and in dips. Those at the Fermi level are averaged over about 0.1 eV, so beside a steep edge they take in its tail.", "The rest of the states lies in shells that aren't named, such as most elements' outer s, or in no orbital, as between the atoms. Most metals' empty p shells aren't projected on, so their neighbours' counts and shares take in part of that weight.", "The d shell of Er is wide enough to take in part of the neighbours' states, so its weight in the filled states and at the Fermi level can be too high.", "The remaining notes are on the crystal's structure and ground state.", "Er is calculated as trivalent, with its 4f electrons held in the core, so their moment and levels are left out. Its PAW file is pslibrary's, regenerated with an added f projector that was set by agreement with VASP."], "caution": "The crystal's structure or ground state is in some doubt; see the notes after the results.", "structure": {"cell": {"a": 6.975, "c": 4.144}, "sites": [["Er", "3f", 0.4179, 0, 0], ["Ag", "3g", 0.7489, 0, 0.5], ["Si", "1a", 0, 0, 0], ["Si", "2d", "1/3", "2/3", 0.5]], "relaxed_in": "r²SCAN", "starting_structure": "a calculated one from the Materials Project"}, "values": {"filled_shells": {"Er 5d": {"electrons_per_atom": 2.2, "centre_eV": -2.74, "lower_mark_eV": -7.3, "upper_mark_eV": -0.7}, "Ag 4d": {"electrons_per_atom": 9.7, "centre_eV": -5.47, "lower_mark_eV": -6.2, "upper_mark_eV": -4.2}, "Si 3p": {"electrons_per_atom": 3.3, "centre_eV": -2.67, "lower_mark_eV": -5.9, "upper_mark_eV": -0.8}}, "states_at_the_fermi_level_per_eV_per_atom": 0.13, "mean_states_per_eV_per_atom_in_ranges_from_the_fermi_level": {"−1.5 to 0 eV": 0.42, "−0.3 to 0 eV": 0.14, "0 to 0.3 eV": 0.11, "0 to 1.5 eV": 0.4}, "shares_at_the_fermi_level_percent": {"Er 5d": 60, "Si 3p": 27, "Ag 4d": 6, "the rest": 7}, "states_at_the_fermi_level_per_eV_per_atom_of_its_element": {"Er 5d": 0.23, "Ag 4d": 0.023, "Si 3p": 0.1}}, "ground_state": {"method": "r²SCAN", "program": "our DFT code", "energy_above_hull_meV_per_atom": 0, "magnetic_order_without_4f_moments": "none"}, "notes_on_the_results": {"notes": ["Within 1.5 eV of the Fermi level the density of states, per eV and atom and averaged over about 0.1 eV, is highest (0.84) at the lower end of that range. Within 1.5 eV of the Fermi level it is lowest (0.11) at +0.15 eV.", "The remaining notes are on the crystal's structure and ground state.", "Learned potentials relaxed some other structures of this formula and put them higher, and DFT didn't calculate them, so one may still be lower."]}, "run_times": {"this_property": ["Our DFT code, r²SCAN single point with density of states (9 atoms, 324 k-points, 1,936-point k-mesh for the density of states): 20 s on 16 vCPUs (AMD EPYC)."]}}